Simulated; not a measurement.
{"formula": "Ag2SnTeSe2", "space_group": "Cmc2_1", "property": "point defect", "of": {"defect": "Ag vacancy"}, "method": {"name": "DD-RSH-CAM supercell at one k-point, with the atoms held where r²SCAN+rVV10 left them after a search in PBEsol, and corrected for its size", "program": "VASP 6.6.1, with our DFT code for the band gap and the permittivities, and pydefect 0.10.1 for the correction"}, "notes": ["Those differ slightly, which adds to the error of any difference between the runs, and can by itself fail a check.", "A shallow level's depth isn't the hybrid's own, since the model takes its mass and permittivity from the study in r²SCAN.", "The remaining notes are on the crystal's structure and ground state.", "The ground state's two gaps alone don't show whether spin–orbit coupling has inverted the bands.", "r²SCAN+rVV10 puts Cu's and Ag's filled d levels too high, so such a compound's gap is typically 0.6 to 1.1 eV too narrow, and can close."], "caution": "Some of these results are doubtful; see the notes after them.", "values": {"host_band_gap_eV": 0.98, "stable_charges": [0, -1], "transition_levels": [{"charges": "0/-1", "above_valence_band_eV": 0.07, "below_conduction_band_eV": 0.91, "kind": "shallow acceptor"}]}, "structure": {"cell": {"a": 12.781, "b": 7.557, "c": 7.246}, "sites": [["Ag", "8b", 0.1724, 0.1549, 0], ["Sn", "4a", 0, 0.3161, 0.4534], ["Te", "4a", 0, 0.3271, 0.8446], ["Se", "8b", 0.1682, 0.1672, 0.3611]], "relaxed_in": "r²SCAN+rVV10", "starting_structure": "a calculated one from the Alexandria database"}, "ground_state": {"method": "r²SCAN+rVV10", "program": "our DFT code", "energy_above_hull_meV_per_atom": 61, "magnetic_order": "none"}, "notes_on_the_results": {"notes": ["Charges from +1 to −1 were calculated, in a supercell of 48 atoms whose images lie 10.5 Å apart. There, at one mean-value k-point, away from Γ, VASP relaxed six defect structures with PBEsol, and then, with r²SCAN+rVV10, the best at each charge that the defect held. A relaxation stops, often at its first step in the second functional, once it is predicted to gain under 4 meV more in the first or 8 meV in the second, and that gain is counted. One that runs out of steps may have up to 50 meV left. The size correction (after Kumagai and Oba) uses a static permittivity of 10.7 to 12.9 by axis, from our DFT code's perturbation theory with r²SCAN. That functional gives this crystal a direct gap of only 0.27 eV, so the permittivity is a rough one, from a coarse k-mesh that avoids the points of high symmetry.", "VASP then ran DD-RSH-CAM on two of the defect's structures and on the perfect cell, with the atoms held. Those are the states that were stable in r²SCAN or might become so, and the hybrid hasn't tested any other charge. The valence-band top is the perfect cell's highest level, moved by r²SCAN's step from its k-point to the true top, and the gap of 1.0 eV is DD-RSH-CAM's by our DFT code. These values leave out spin–orbit coupling, which narrows the ground state's gap by 0.09 eV. DD-RSH-CAM's share of exact exchange falls from 100% at short range to 9% at long range, which is the inverse of the crystal's electronic permittivity, and is half way between at 0.4 Å.", "As the Fermi level rises through the gap, the defect's charge goes from 0 to −1. (0/−1) is shallow: no deeper state of its hole was found, and a hydrogen-like model with a calculated band mass of 0.7 free-electron masses binds it by roughly 0.07 eV. No positive state was found to be stable in the gap.", "Counting from the valence-band top, the study from r²SCAN+rVV10's energies, in HSE06's gap of 0.7 eV, has (0/−1) shallow, about 0.07 eV from the valence-band top by a hydrogen-like model.", "At a charge of −1, its 3 nearest Se (at first 2.63 Å away) move about 0.25 Å inwards, and its nearest Te (at first 2.80 Å away) moves about 0.35 Å inwards."], "on_the_method": {"known_error": "This sort of defect wasn't checked systematically, but donors' levels deeper than 0.1 eV were 0.4 eV from measured ones on average, and anion vacancies' 0.2 eV."}}, "run_times": {"this_property": ["Our DFT code, r²SCAN DFPT permittivity and Born charges with their ground state (12 atoms, 5×5×5 k-mesh, further k-points of its own for the field's response): 10 min on 4 vCPUs (Intel Xeon 6975P-C).", "Our DFT code, RPA@r²SCAN dielectric matrix at one q-point with its ground state (12 atoms, 2 k-points, 1,460 empty bands, 150 eV screening cutoff): 41 s on 16 vCPUs (AMD EPYC).", "Our DFT code, DD-RSH-CAM single point, 2 runs (12 atoms, 60 k-points): 4.2 to 5.5 min each on 16 vCPUs (AMD EPYC).", "Our DFT code, DD-RSH-CAM's screened stand-in single point with band energies, 2 runs (12 atoms, 60 k-points): 5.1 min (bands at 2 k-points) and 6.3 min (bands at 5 k-points) on 16 vCPUs (AMD EPYC).", "Our DFT code, r²SCAN single point, 2 runs (12 atoms): 8 s (36 k-points) and 26 s (5×5×5 k-mesh) on 4 vCPUs.", "Our DFT code, r²SCAN single point with band energies, 3 runs (12 atoms, 72 k-points): from 17 s (bands at 4 k-points) to 1.8 min (bands at 76 k-points) on 4 vCPUs (Intel Xeon), summing to 2.4 min.", "Our DFT code, HSE06 single point with band energies, 2 runs (12 atoms, 60 k-points): 3.6 min (bands at 2 k-points) and 4.6 min (bands at 5 k-points) on 16 vCPUs (AMD EPYC).", "Our DFT code, HSE06 single point (12 atoms, 60 k-points): 3.1 min on 16 vCPUs (AMD EPYC).", "Our DFT code, r²SCAN single point with band energies (12 atoms, 64 k-points, bands at 4 k-points): 22 s on 4 vCPUs (AMD EPYC).", "Our DFT code, r²SCAN DFPT permittivity and Born charges with their ground state (12 atoms, 3×3×3 k-mesh): 4.0 min on 16 vCPUs (AMD EPYC).", "Our DFT code, r²SCAN DFPT Γ-point phonons with their ground state (12 atoms, 3×3×3 k-mesh): 17 min on 16 vCPUs (AMD EPYC).", "pydefect, finite-size charge corrections, 6 runs: 2 s each on 4 vCPUs (AMD EPYC), summing to 12 s.", "Its runs, timed or not, include those on the perfect crystal, and the semilocal search for the defect's structures."]}}